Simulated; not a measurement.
{"material": "β-Al₁.₂₅In₀.₂₅Ga₀.₅O₃/β-Al₀.₅Ga₁.₅O₃ on β-Al₁.₂₅In₀.₂₅Ga₀.₅O₃(001)", "family": "junctions of β-Ga₂O₃'s alloys", "design": {"substrate": "beta-Al1.25In0.25Ga0.5O3", "face": "001", "first": "beta-Al1.25In0.25Ga0.5O3", "second": "beta-Al0.5Ga1.5O3"}, "junction": "β-Al₁.₂₅In₀.₂₅Ga₀.₅O₃/β-Al₀.₅Ga₁.₅O₃ on β-Al₁.₂₅In₀.₂₅Ga₀.₅O₃(001)", "structure": "β-gallia", "substrate": "β-Al₁.₂₅In₀.₂₅Ga₀.₅O₃", "face": "(001)", "method": {"program": "dft", "version": "0.2.0 for most permittivities and relaxations of superlattices", "settings": "PAW at 520 eV. Each layer is relaxed in r²SCAN as a strained bulk crystal. Its band edges are those of a dielectric-dependent hybrid, which is PBE0 with its share of exact exchange set once to the inverse of the layer's electronic permittivity in r²SCAN. r²SCAN adds the shifts from a finer k-mesh and from spin–orbit coupling. The potentials at the atoms of an r²SCAN superlattice line up the two layers, whose middles are held while the interfaces relax, and the barriers are the mean of its two interfaces'."}, "check_against_measurements": {"summary": "The barrier for electrons was compared with 10 measured junctions of β-(Al,Ga)₂O₃ on β-Ga₂O₃ (Bhuiyan et al., 2020, 2021 and 2023; Wakabayashi et al., 2018), each a valence offset from photoemission plus measured gaps, with up to 52% Al, which was rounded to eighths. Its mean error was 0.07 eV in a value and 0.12 eV in a change between two junctions, but nine of the ten come from one laboratory and are uncertain by 0.15 to 0.2 eV, and four are on (100), which isn't offered here since its calculated value depends by up to 0.2 eV on where the alloy's cell is cut. The barrier for holes, on which the type of alignment rests, failed its check, and the face's effect, alloys with In or more Al, other substrates and the gaps are unchecked.", "properties": {"barrier for electrons": {"bar": "met", "least_change_taken_as_resolved": "0.2 eV"}}, "failed": {"barrier for holes": "an error in a change of 0.133 eV, against a bar of 0.06 and 0.125 for predicting no change"}}, "warnings": "An alloy is one small ordered cell, the interfaces are undoped, and the atoms don't vibrate. Whether a layer could be grown, or would relax its strain, separate or take another structure, is untested.", "definitions": "The barrier for electrons is the second layer's conduction edge less the first's, and that for holes is the first's valence edge less the second's. Of the four methods, the last is the result, and the only one that the check against measurements speaks of. The substrate only sets the lattice in the plane. Strain is positive under tension, against a lattice that in an alloy is interpolated linearly between calculated ones.", "barriers_from_the_first_layer_into_the_second_eV": {"r²SCAN": {"electrons": -0.259, "holes": -0.004}, "HSE06": {"electrons": -0.201, "holes": -0.028}, "dielectric-dependent hybrid": {"electrons": -0.273, "holes": -0.179}, "that hybrid with spin–orbit coupling": {"electrons": -0.273, "holes": -0.179}}, "calculated_alignment": "straddling (type I)", "layers": [{"material": "β-Al₁.₂₅In₀.₂₅Ga₀.₅O₃", "is_an_ordered_model_of_an_alloy": true, "strains_along_the_cell_vectors_in_the_plane_percent": [0.0, 0.0], "principal_strains_in_the_plane_percent": [0.0, 0.0], "strain_along_the_growth_percent": 0.24, "mean_bonds_A": {"In–O": 2.127, "Al–O": 1.951, "Al–O in tetrahedra": 1.783, "Ga–O in tetrahedra": 1.837}, "electronic_permittivity_r2scan": 3.31, "share_of_exact_exchange": 0.302, "orbitals_of_the_edges_r2scan": {"valence": {"O 2p": 0.978, "Al 3p": 0.013}, "conduction": {"O 2s": 0.277, "O 2p": 0.115, "In 5s": 0.178, "In 5p": 0.007, "Al 3s": 0.153, "Al 3p": 0.015, "Ga 4s": 0.251}}, "gap_eV": {"r²SCAN": 3.63, "HSE06": 4.727, "dielectric-dependent hybrid": 5.996, "that hybrid with spin–orbit coupling": 5.997}, "structure_before_relaxing_A": {"symbols": ["O", "O", "O", "O", "O", "O", "O", "O", "O", "O", "O", "O", "In", "Al", "Al", "Al", "Al", "Ga", "Al", "Ga"], "cell": [[12.157, 0.0, 0.0], [0.0, 3.005, 0.0], [-1.338045, 0.0, 5.584952]], "positions": [[1.85872, 0.0, 0.614345], [7.93722, 1.5025, 0.614345], [5.685994, 0.0, 1.435333], [11.764494, 1.5025, 1.435333], [9.469113, 0.0, 2.440624], [3.390613, 1.5025, 2.440624], [1.349842, 0.0, 3.144328], [7.428342, 1.5025, 3.144328], [5.132961, 0.0, 4.149619], [-0.945539, 1.5025, 4.149619], [8.960235, 0.0, 4.970607], [2.881735, 1.5025, 4.970607], [7.603474, 0.0, 1.753675], [1.524974, 1.5025, 1.753675], [3.215481, 0.0, 3.831277], [9.293981, 1.5025, 3.831277], [10.788571, 0.0, 1.144915], [4.710071, 1.5025, 1.144915], [0.030384, 0.0, 4.440037], [6.108884, 1.5025, 4.440037]]}, "structure_after_relaxing_A": {"symbols": ["O", "O", "O", "O", "O", "O", "O", "O", "O", "O", "O", "O", "In", "Al", "Al", "Al", "Al", "Ga", "Al", "Ga"], "cell": [[12.157, 0.0, 0.0], [0.0, 3.005, 0.0], [-1.33636, 0.0, 5.598608]], "positions": [[1.781895, 0.0, 0.632279], [8.02589, 1.5025, 0.440901], [5.528732, -0.0, 1.351155], [11.791018, 1.5025, 1.472352], [9.675815, -0.0, 2.553609], [3.253768, 1.5025, 2.416206], [1.29889, -0.0, 3.162443], [7.54991, 1.5025, 3.334275], [4.990582, 0.0, 4.053315], [-0.838173, 1.5025, 4.232874], [9.197922, 0.0, 5.073913], [2.820549, 1.5025, 4.861966], [7.615483, -0.0, 1.792158], [1.451341, 1.5025, 1.772795], [3.123302, 0.0, 3.749838], [9.462925, 1.5025, 3.955941], [10.890928, 0.0, 1.213238], [4.523482, 1.5025, 1.050458], [0.057184, 0.0, 4.491471], [6.00496, 1.5025, 4.37489]]}}, {"material": "β-Al₀.₅Ga₁.₅O₃", "is_an_ordered_model_of_an_alloy": true, "strains_along_the_cell_vectors_in_the_plane_percent": [0.12, -0.07], "principal_strains_in_the_plane_percent": [-0.07, 0.12], "strain_along_the_growth_percent": -0.07, "mean_bonds_A": {"Al–O": 1.941, "Ga–O": 1.99, "Ga–O in tetrahedra": 1.843}, "electronic_permittivity_r2scan": 3.56, "share_of_exact_exchange": 0.281, "orbitals_of_the_edges_r2scan": {"valence": {"O 2p": 0.984, "Ga 3d": 0.011}, "conduction": {"O 2s": 0.307, "O 2p": 0.046, "Al 3s": 0.075, "Ga 4s": 0.56, "Ga 4p": 0.012}}, "gap_eV": {"r²SCAN": 3.368, "HSE06": 4.498, "dielectric-dependent hybrid": 5.544, "that hybrid with spin–orbit coupling": 5.545}, "structure_before_relaxing_A": {"symbols": ["O", "O", "O", "O", "O", "O", "O", "O", "O", "O", "O", "O", "Al", "Ga", "Al", "Ga", "Ga", "Ga", "Ga", "Ga"], "cell": [[12.157, 0.0, 0.0], [0.0, 3.005, 0.0], [-1.38079, 0.0, 5.592066]], "positions": [[1.854018, 0.0, 0.615127], [7.932518, 1.5025, 0.615127], [5.675009, 0.0, 1.437161], [11.753509, 1.5025, 1.437161], [9.450434, 0.0, 2.443733], [3.371934, 1.5025, 2.443733], [1.325776, 0.0, 3.148333], [7.404276, 1.5025, 3.148333], [5.101201, 0.0, 4.154905], [-0.977299, 1.5025, 4.154905], [8.922192, 0.0, 4.976939], [2.843692, 1.5025, 4.976939], [7.590052, 0.0, 1.755909], [1.511552, 1.5025, 1.755909], [3.186158, 0.0, 3.836158], [9.264658, 1.5025, 3.836158], [10.779808, 0.0, 1.146374], [4.701308, 1.5025, 1.146374], [-0.003598, 0.0, 4.445693], [6.074902, 1.5025, 4.445693]]}, "structure_after_relaxing_A": {"symbols": ["O", "O", "O", "O", "O", "O", "O", "O", "O", "O", "O", "O", "Al", "Ga", "Al", "Ga", "Ga", "Ga", "Ga", "Ga"], "cell": [[12.157, 0.0, 0.0], [0.0, 3.005, 0.0], [-1.398238, 0.0, 5.589049]], "positions": [[1.878829, 0.0, 0.617633], [7.873427, 1.5025, 0.644373], [5.719967, -0.0, 1.439509], [11.763705, 1.5025, 1.44509], [9.375703, 0.0, 2.401959], [3.39507, 1.5025, 2.482618], [1.38306, 0.0, 3.18709], [7.363692, 1.5025, 3.106431], [5.038795, 0.0, 4.14954], [-1.004943, 1.5025, 4.143959], [8.879933, 0.0, 4.971415], [2.885335, 1.5025, 4.944675], [7.546516, 0.0, 1.752825], [1.5208, 1.5025, 1.77986], [3.212246, 0.0, 3.836224], [9.237962, 1.5025, 3.809188], [10.752588, 0.0, 1.147809], [4.706991, 1.5025, 1.142014], [0.006174, 0.0, 4.441239], [6.051771, 1.5025, 4.447035]]}}], "superlattice": {"thicknesses_A": {"β-Al₀.₅Ga₁.₅O₃": 14.0, "β-Al₁.₂₅In₀.₂₅Ga₀.₅O₃": 14.0}, "atoms_held": [1, 4, 7, 10, 13, 16, 19, 21, 23, 25, 26, 28, 31, 34, 37, 39, 41, 44, 46, 48, 51, 53, 54, 56, 58, 60, 63, 66, 69, 72, 75, 78, 80, 82, 85, 88, 91, 93, 95, 98], "structure_before_relaxing_A": {"symbols": ["O", "O", "O", "O", "O", "O", "O", "O", "O", "O", "O", "O", "O", "O", "O", "O", "O", "O", "O", "O", "O", "O", "O", "O", "O", "O", "O", "O", "O", "O", "Al", "Al", "Al", "Ga", "Ga", "Ga", "Al", "Al", "Ga", "Ga", "Ga", "Ga", "Ga", "Ga", "Ga", "Ga", "Ga", "Ga", "Ga", "Ga", "O", "O", "O", "O", "O", "O", "O", "O", "O", "O", "O", "O", "O", "O", "O", "O", "O", "O", "O", "O", "O", "O", "O", "O", "O", "O", "O", "O", "O", "O", "In", "In", "Al", "Al", "Al", "Al", "Al", "Al", "Al", "Al", "Al", "Al", "Ga", "Ga", "Al", "Al", "Al", "Ga", "Ga", "Ga"], "cell": [[12.157, 0.0, 0.0], [0.0, 3.005, 0.0], [5.320505, 0.0, 27.969142]], "positions": [[1.878829, 0.0, 0.617633], [12.637591, 0.0, 6.206682], [11.239353, 0.0, 11.795731], [7.873427, 1.5025, 0.644373], [6.475189, 1.5025, 6.233422], [5.076951, 1.5025, 11.822471], [5.719967, 0.0, 1.439509], [4.321729, 0.0, 7.028558], [2.923491, 0.0, 12.617607], [11.763705, 1.5025, 1.44509], [10.365467, 1.5025, 7.034139], [8.967229, 1.5025, 12.623188], [9.375703, 0.0, 2.401959], [7.977465, 0.0, 7.991008], [6.579227, 0.0, 13.580057], [3.39507, 1.5025, 2.482618], [1.996832, 1.5025, 8.071667], [12.755594, 1.5025, 13.660716], [1.38306, 0.0, 3.18709], [12.141822, 0.0, 8.776139], [7.363692, 1.5025, 3.106431], [5.965454, 1.5025, 8.69548], [5.038795, 0.0, 4.14954], [3.640557, 0.0, 9.738589], [11.152057, 1.5025, 4.143959], [9.753819, 1.5025, 9.733008], [8.879933, 0.0, 4.971415], [7.481695, 0.0, 10.560464], [2.885335, 1.5025, 4.944675], [13.644097, 1.5025, 10.533724], [7.546516, 0.0, 1.752825], [6.148278, 0.0, 7.341874], [4.75004, 0.0, 12.930923], [1.5208, 1.5025, 1.77986], [12.279562, 1.5025, 7.368909], [10.881324, 1.5025, 12.957958], [3.212246, 0.0, 3.836224], [1.814008, 0.0, 9.425273], [9.237962, 1.5025, 3.809188], [7.839724, 1.5025, 9.398237], [10.752588, 0.0, 1.147809], [9.35435, 0.0, 6.736858], [7.956112, 0.0, 12.325907], [4.706991, 1.5025, 1.142014], [3.308753, 1.5025, 6.731063], [14.067515, 1.5025, 12.320112], [12.163174, 0.0, 4.441239], [10.764936, 0.0, 10.030288], [6.051771, 1.5025, 4.447035], [4.653533, 1.5025, 10.036084], [9.77512, 0.0, 17.404206], [8.43876, 0.0, 23.002814], [3.862115, 1.5025, 17.212828], [14.682755, 1.5025, 22.811436], [13.521957, 0.0, 18.123082], [12.185597, 0.0, 23.72169], [7.627243, 1.5025, 18.244279], [6.290883, 1.5025, 23.842887], [5.51204, 0.0, 19.325536], [16.33268, 0.0, 24.924144], [11.246993, 1.5025, 19.188133], [9.910633, 1.5025, 24.786741], [10.628475, 0.0, 14.335762], [9.292115, 0.0, 19.93437], [7.955755, 0.0, 25.532978], [4.722495, 1.5025, 14.507594], [15.543135, 1.5025, 20.106202], [14.206775, 1.5025, 25.70481], [14.320167, 0.0, 15.226634], [12.983807, 0.0, 20.825242], [11.647447, 0.0, 26.42385], [8.491412, 1.5025, 15.406193], [7.155052, 1.5025, 21.004801], [5.818692, 1.5025, 26.603409], [6.370507, 0.0, 16.247232], [5.034147, 0.0, 21.84584], [15.854787, 0.0, 27.444448], [12.150134, 1.5025, 16.035285], [10.813774, 1.5025, 21.633893], [9.477414, 1.5025, 27.232501], [15.608708, 0.0, 18.564085], [14.272348, 0.0, 24.162693], [9.444566, 1.5025, 18.544722], [8.108206, 1.5025, 24.14333], [12.452887, 0.0, 14.923157], [11.116527, 0.0, 20.521765], [9.780167, 0.0, 26.120373], [6.63551, 1.5025, 15.12926], [5.29915, 1.5025, 20.727868], [16.11979, 1.5025, 26.326476], [6.727153, 0.0, 17.985165], [5.390793, 0.0, 23.583773], [12.516707, 1.5025, 17.822385], [11.180347, 1.5025, 23.420993], [9.386769, 0.0, 15.66479], [8.050409, 0.0, 21.263398], [6.714049, 0.0, 26.862006], [3.177545, 1.5025, 15.548209], [13.998185, 1.5025, 21.146817], [12.661825, 1.5025, 26.745425]]}, "structure_after_relaxing_A": {"symbols": ["O", "O", "O", "O", "O", "O", "O", "O", "O", "O", "O", "O", "O", "O", "O", "O", "O", "O", "O", "O", "O", "O", "O", "O", "O", "O", "O", "O", "O", "O", "Al", "Al", "Al", "Ga", "Ga", "Ga", "Al", "Al", "Ga", "Ga", "Ga", "Ga", "Ga", "Ga", "Ga", "Ga", "Ga", "Ga", "Ga", "Ga", "O", "O", "O", "O", "O", "O", "O", "O", "O", "O", "O", "O", "O", "O", "O", "O", "O", "O", "O", "O", "O", "O", "O", "O", "O", "O", "O", "O", "O", "O", "In", "In", "Al", "Al", "Al", "Al", "Al", "Al", "Al", "Al", "Al", "Al", "Ga", "Ga", "Al", "Al", "Al", "Ga", "Ga", "Ga"], "cell": [[12.157, 0.0, 0.0], [0.0, 3.005, 0.0], [5.320505, 0.0, 27.969142]], "positions": [[1.84577, 0.0, 0.56132], [12.637591, 0.0, 6.206682], [11.213045, 0.0, 11.807765], [7.852019, 1.5025, 0.654156], [6.475189, 1.5025, 6.233422], [5.12932, 1.5025, 11.847128], [5.712306, 0.0, 1.40622], [4.321729, 0.0, 7.028558], [2.97356, 0.0, 12.655873], [11.766865, 1.5025, 1.503552], [10.365467, 1.5025, 7.034139], [8.943486, 1.5025, 12.601931], [9.371289, 0.0, 2.395852], [7.977465, 0.0, 7.991008], [6.639569, 0.0, 13.689411], [3.388376, 1.5025, 2.462105], [1.996832, 1.5025, 8.071667], [12.736851, 1.5025, 13.629536], [1.386307, 0.0, 3.182394], [12.141822, 0.0, 8.776139], [7.359198, 1.5025, 3.105895], [5.965454, 1.5025, 8.69548], [5.037851, 0.0, 4.134922], [3.640557, 0.0, 9.738589], [11.146304, 1.5025, 4.162248], [9.753819, 1.5025, 9.733008], [8.879933, 0.0, 4.971415], [7.471004, 0.0, 10.564216], [2.885335, 1.5025, 4.944675], [13.660292, 1.5025, 10.5458], [7.537561, 0.0, 1.76959], [6.148278, 0.0, 7.341874], [4.831989, 0.0, 12.982695], [1.524187, 1.5025, 1.748113], [12.279562, 1.5025, 7.368909], [10.834015, 1.5025, 12.967278], [3.201554, 0.0, 3.832195], [1.814008, 0.0, 9.425273], [9.243591, 1.5025, 3.811564], [7.839724, 1.5025, 9.398237], [10.775024, 0.0, 1.162795], [9.35435, 0.0, 6.736858], [7.932578, 0.0, 12.340357], [4.691404, 1.5025, 1.120166], [3.308753, 1.5025, 6.731063], [14.09877, 1.5025, 12.3282], [12.163174, 0.0, 4.441239], [10.761143, 0.0, 10.038604], [6.051771, 1.5025, 4.447035], [4.663385, 1.5025, 10.055761], [9.745218, 0.0, 17.385932], [8.43876, 0.0, 23.002814], [3.903672, 1.5025, 17.207396], [14.682755, 1.5025, 22.811436], [13.521957, 0.0, 18.123082], [12.17642, 0.0, 23.708441], [7.627243, 1.5025, 18.244279], [6.296994, 1.5025, 23.860854], [5.51204, 0.0, 19.325536], [16.315934, 0.0, 24.893519], [11.246993, 1.5025, 19.188133], [9.929769, 1.5025, 24.810954], [10.671487, 0.0, 14.391817], [9.292115, 0.0, 19.93437], [7.984635, 0.0, 25.553607], [4.687951, 1.5025, 14.337993], [15.543135, 1.5025, 20.106202], [14.187959, 1.5025, 25.719008], [14.366062, 0.0, 15.292053], [12.983807, 0.0, 20.825242], [11.711447, 0.0, 26.452932], [8.435838, 1.5025, 15.339118], [7.155052, 1.5025, 21.004801], [5.791292, 1.5025, 26.59148], [6.32377, 0.0, 16.224518], [5.034147, 0.0, 21.84584], [15.780113, 0.0, 27.339608], [12.178132, 1.5025, 16.049057], [10.813774, 1.5025, 21.633893], [9.577738, 1.5025, 27.297429], [15.608708, 0.0, 18.564085], [14.23431, 0.0, 24.165506], [9.444566, 1.5025, 18.544722], [8.1299, 1.5025, 24.154785], [12.524977, 0.0, 14.961472], [11.116527, 0.0, 20.521765], [9.832712, 0.0, 26.170745], [6.540255, 1.5025, 15.084367], [5.29915, 1.5025, 20.727868], [16.098826, 1.5025, 26.254623], [6.716175, 0.0, 17.97056], [5.390793, 0.0, 23.583773], [12.526148, 1.5025, 17.828495], [11.180347, 1.5025, 23.420993], [9.346148, 0.0, 15.645749], [8.050409, 0.0, 21.263398], [6.702733, 0.0, 26.823674], [3.244445, 1.5025, 15.517781], [13.998185, 1.5025, 21.146817], [12.700986, 1.5025, 26.863894]]}}, "run_times": ["r²SCAN relaxation of a strained layer in the DFT code, 2 runs (20 atoms): 19 to 47 s each on 16 vCPUs (AMD EPYC).", "r²SCAN bands and permittivity of a strained layer in the DFT code, 2 runs (20 atoms): 68 to 175 s each on 16 vCPUs (AMD EPYC, Intel Xeon).", "r²SCAN, HSE06, dielectric-dependent hybrid and spin–orbit levels of a strained layer in the DFT code, 2 runs (20 atoms): 96 to 163 s each on 16 vCPUs (Intel Xeon).", "r²SCAN relaxation of the superlattice (100 atoms): 98 s on 16 vCPUs (AMD EPYC)."]}